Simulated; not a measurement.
{"formula": "BiCoRhO6", "space_group": "P312", "property": "magnetic ground state among collinear orders", "method": {"name": "r²SCAN+U (U = 2.3 eV on Co)", "program": "dft", "known_error": "On oxides and halides with a U in our tests, it told rightly whether a magnet has a net moment or is an antiferromagnet in 158 of 184, missed measured ordered moments by 0.3 μB on average, and gave an order to 10 of 11 that really have none. Its competing phases and elements may have used one too. Put on one zero, their energies agreed within 0.13 meV per atom in nine of ten, but about one magnetic run in fifty ended in another state."}, "notes": ["The moments are spins alone, and a site's is that within a sphere whose radius is about 0.4 of its atom's shortest bond. That holds only a third to three quarters of a 4d or 5d ion's spin.", "The values with spin–orbit coupling rest on a further run, with no atom moved and the spins started along c. All the others leave it out.", "The magnetic orders were compared without spin–orbit coupling, which is strong on Rh, and can change which is lowest."], "caution": "Some of these results are doubtful; see the notes after them.", "values": {"magnetic_order": "ferromagnetic", "kind_of_order_is_decided_in_this_method": true, "net_moment_μB_per_formula_unit": 1.37, "magnetisation_T": 0.16, "site_moments_μB": {"Rh": 0.56, "O": 0.1}, "spin_polarisation_at_fermi_level_percent": -52, "with_spin_orbit": {"sizes_of_spin_moments_μB": {"Rh": 0.54}, "net_spin_moment_μB_per_formula_unit": 1.3}, "without_it_on_the_same_k_points": {"sizes_of_spin_moments_μB": {"Rh": 0.55}, "net_spin_moment_μB_per_formula_unit": 1.32}, "list_of_orders": [{"order": "parallel spins", "energy_meV_per_magnetic_atom": 0}, {"order": "no moments", "energy_meV_per_magnetic_atom": 100}, {"order": "spins opposed in none of the Co–Rh pairs at 2.90 Å and all of the Co–Co pairs at 4.63 Å (1.2 μB on Co and 0.3 μB on Rh)", "energy_meV_per_magnetic_atom": 332}, {"order": "spins opposed in all of the Co–Rh pairs at 2.90 Å and all of the Co–Co pairs at 4.63 Å (1.3 μB on Co)", "energy_meV_per_magnetic_atom": 332}]}, "structure": {"cell": {"a": 5.031, "c": 4.634}, "sites": [["Bi", "1a", 0, 0, 0], ["Co", "1d", "1/3", "2/3", 0.5], ["Rh", "1f", "2/3", "1/3", 0.5], ["O", "6l", 0.0086, 0.372, 0.2732]], "relaxed_in": "r²SCAN+U (U = 2.3 eV on Co)", "starting_structure": "a calculated one from the Alexandria database"}, "ground_state": {"method": "r²SCAN+U", "program": "dft", "energy_above_hull_meV_per_atom": 67}, "notes_on_the_results": {"notes": ["By their coarse meshes of k-points, the list's energies can be several meV off.", "The polarisation is averaged over about 0.1 eV, and is negative since it favours the minority spin.", "No state is clearly lower than this one, of those found from 21 collinear starts. The list's distances and energies, per Rh, are from rougher runs with fewer k-points, on the structure relaxed from parallel spins. With the full k-points, and relaxed only where that promised a gain, the best other state lies 104 meV per Rh higher. The list leaves out further states, from +335 up.", "A run that starts from free atoms' orbitals, with high parallel spins, ends instead in another metallic state. That lies 36 meV per atom above the lowest state that a search of the orbitals finds, with both on a starting guess that a learned potential had relaxed and DFT hadn't.", "The crystal comes out as a metal with its U, which suits insulators: a U favours moments, and an order of charges or orbitals that would open a gap can be missed."]}}